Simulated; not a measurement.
{"formula": "Eu6TeO12", "space_group": "R-3", "property": "Bader charges", "method": {"name": "r²SCAN, with Bader's analysis of the density", "program": "our DFT code", "known_error": "In our tests on over 100 crystals, our DFT code's and VASP's mean charges of an element differed by 0.01 e in the median, and by about 0.3 e at most, in perchlorates, where our DFT code's match a calculation with all the electrons."}, "notes": ["A Bader charge is not an oxidation state: in a salt it's usually smaller, and in an alloy it also counts how the atoms share the space.", "Our own script averages the atoms' charges, and gives any maximum of the density on a bond between two like atoms of a non-metal or metalloid to those atoms.", "The values leave out spin–orbit coupling.", "The remaining notes are on the crystal's structure and ground state.", "r²SCAN puts Eu's filled 4f levels too high, which narrows the gap of a compound of divalent Eu or closes it, and its volume can be 5% too small. It also binds trivalent Eu too weakly, by about 0.6 eV for each Eu atom beyond its usual error, in our test against measurement.", "Beside the open 4f shell of trivalent Ce, Eu or Yb, the gap in r²SCAN usually opens at the 4f levels, and was 4 to 8 times too narrow in our tests on five oxides.", "r²SCAN can choose the wrong magnetic order, or give one to a crystal that really has none."], "caution": "The crystal's structure or ground state is in some doubt; see the notes after the results.", "values": {"mean_charges_e": {"Eu": 2.06, "Te": 3.39, "O": -1.31}, "mean_basin_volumes_Å3": {"Eu": 15.3, "Te": 8.8, "O": 14.4}}, "structure": {"cell": {"a": 9.94, "c": 9.584}, "sites": [["Eu", "18f", 0.0459, 0.2556, 0.6495], ["Te", "3a", 0, 0, 0], ["O", "18f", 0.0325, 0.2262, 0.4023], ["O", "18f", 0.0443, 0.1834, 0.8914]], "relaxed_in": "r²SCAN", "starting_structure": "a guess, made by putting other elements into another crystal's structure, and relaxing or resizing it with learned potentials"}, "ground_state": {"method": "r²SCAN", "program": "our DFT code", "energy_above_hull_meV_per_atom": 0, "magnetic_order": "ferromagnetic"}, "notes_on_the_results": {"notes": ["The remaining notes are on the crystal's structure and ground state.", "Its Eu has a moment of about 6 μB, which marks it as trivalent, or nearly so. The real trivalent ion has no moment in its ground state, since its orbital moment, which is left out here, cancels its spin. r²SCAN also puts its one empty majority-spin 4f level at or just above the Fermi level, which closes any real gap or makes it far too narrow."]}, "run_times": {"this_property": ["Our DFT code, r²SCAN single point with Bader charges (19 atoms, 192 k-points, spin-polarised): 50 s on 16 vCPUs (AMD EPYC)."]}}